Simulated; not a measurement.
{"material": "Gd₃Si₅ on AlGaN₂(000-1)", "family": "contacts to nitride semiconductors", "design": {"semiconductor": "AlGaN2", "face": "(000-1)", "contact": "Gd3Si5"}, "name": "Gd₃Si₅ on AlGaN₂(000-1)", "semiconductor": "AlGaN2", "semiconductor_face": "(000-1)", "contact": "Gd3Si5", "contact_structure": "AlB₂ type with ordered vacancies", "contact_space_group": "P-62m", "spin": "none, so any magnetic order is left out", "terminating_element": null, "segregated_element": null, "method": "Periodic cells of alternating semiconductor and contact, each with two interfaces and its own orientation of the contact, which takes the strain. The learned potential PET-MAD chose each cell's endings and arrangement. Our DFT code then relaxed all but the semiconductor's middle in r²SCAN (PAW, 480 eV). A barrier joins r²SCAN's Fermi level to the bulk's HSE06 band edges through the electrostatic potential in that middle, with spin–orbit coupling in the valence edge. It is the named face's, and the interface energy is the mean of that face's and the opposite one's. The interface energy is against the bulk semiconductor and the strained contact, whose strain energy is the learned potential's, at the chemical potentials given, which are in the middle of any range that is left free, and against the pure element for any added atoms. That with no reservoir has each cell at the potentials that favour it least, of those that the two crystals allow with the difference between the two mixed elements held as given. A relaxation has settled once its forces are under 0.12 eV/Å and the next step promises under 0.03 eV, or once they are under 0.35 eV/Å and two steps have gained under 0.03 eV.", "check_against_measurements": {"summary": "This method failed its comparison with measurements on such contacts. Against published electron barriers of 13 contacts on GaN and AlN, it was 1.16 eV off (root mean square), though studies of n-type and p-type layers differ by more than that among themselves. Within one study, the difference between two contacts was 1.00 eV off, which is worse than the 0.42 eV of predicting none. AlGaN₂, BN, most compounds and interface energies are unchecked. That comparison came before the search was made to favour stoichiometric faces, and a rerun of most of its cases was still worse than predicting none. The calculated gaps of GaN and AlN are 3.15 and 5.61 eV, against a measured 3.43 (Liu et al., MRS Proceedings) and 6.02 (Physical Review B 82, 075208, 2010). So these values are this method's, and aren't known to be a real contact's.", "properties": {}}, "known_limit": "Where our DFT code holds a lanthanide's 4f shell in the core, it uses pslibrary's PAW files with an added f projector. That projector was set by agreement with VASP, so a repeat in VASP isn't wholly independent.", "notes": ["with one cell, the barrier is that of the arrangement found, and another search could give a different one", "across this face the ordered alloy is a stack of pure planes, and each face is tried with only three of its four endings, so which parent compound's layer the contact meets, and a surplus of up to a plane, needn't be a preference", "on this polar face the barrier is rough, as the potential's slope in the semiconductor's middle is followed in a straight line to the face", "the 4f electrons of Gd are held in the core, as for a trivalent atom", "every interface is clean and at 0 K; the search lets the outer 3 to 4 Å of each crystal mix, which for a reactive metal can take up most or all of the contact, as that may be only 11 Å thick", "the search is short and can miss the lowest arrangement, and the barriers have no image lowering or band bending", "the k-mesh is shifted to leave out the zone's centre, so states at a band's very edge aren't sampled; a negative barrier means that the Fermi level lies in the band, and its size is rough", "VASP supplied the band edges' small steps from the k-mesh to the true extrema, and the spin–orbit shift", "the learned potential was given Y in place of Gd", "the two mixed elements' chemical potentials differ as the energies of formation of AlN and GaN do, or as nearly as the contact allows", "in choosing the cells, any more or less N than a stoichiometric face has was priced at whichever end of the semiconductor's range of chemical potentials favours it least", "AlGaN₂ is an ordered crystal, which stands for the alloy with equal parts", "the search could add or remove outer atoms, so the element that meets the contact needn't be the one that usually ends this face"], "electron_barrier_eV": 1.26, "hole_barrier_eV": 2.93, "hse06_band_gap_eV": 4.18, "interface_energy_J_per_m2": 0.56, "interface_energy_with_no_reservoir_J_per_m2": 1.55, "values_are": "means over the cells", "cells_without_a_result": 0, "barrier_standard_error_eV": 0.27, "barrier_standard_error_is": "from the 0.27 eV by which such a contact's cells usually scatter", "chemical_potentials_against_the_elements_eV": {"Al": -2.6, "Ga": -0.65, "N": -0.65, "Gd": -0.98, "Si": -0.59}, "cells": [{"contact_face": "(0001)", "contact_strains_percent": [-6.1, -6.1], "area_angstrom2": 34.3, "formula": "Al16Ga16Gd12N34Si15", "electron_barrier_eV": 1.26, "hole_barrier_eV": 2.93, "interface_energy_J_per_m2": 0.56, "rough_electron_barrier_at_the_opposite_face_eV": 0.75, "depth_of_the_deepest_atom_whose_bonding_differs_from_the_bulks_angstrom": 5.1, "k_mesh": [6, 6, 1], "largest_force_eV_per_angstrom": 0.078, "relaxation_settled": true, "thickest_mixed_layer_angstrom": 0.0, "contact_atoms": 27, "contact_atoms_over_3.6_angstrom_from_the_semiconductors": 20, "structure_from_the_learned_potential": {"lattice_angstrom": [[6.291, 0.0, 0.0], [3.145, 5.448, 0.0], [-1.557, 0.413, 36.471]], "species": ["Si", "Si", "Si", "Si", "Si", "Gd", "Gd", "Gd", "N", "N", "N", "Ga", "Ga", "Ga", "N", "N", "Ga", "N", "Al", "Al", "Al", "Al", "N", "N", "N", "N", "Ga", "Ga", "Ga", "Ga", "N", "N", "N", "N", "Al", "Al", "Al", "Al", "N", "N", "N", "N", "Ga", "Ga", "Ga", "Ga", "N", "N", "N", "N", "Al", "Al", "Al", "Al", "N", "N", "N", "N", "Ga", "Ga", "Ga", "Ga", "N", "N", "N", "N", "Al", "Al", "Al", "Al", "N", "N", "N", "N", "Gd", "Gd", "Gd", "Si", "Si", "Si", "Si", "Si", "Gd", "Gd", "Gd", "Si", "Si", "Si", "Si", "Si", "Gd", "Gd", "Gd"], "cartesian_positions_angstrom": [[7.844, 5.046, -13.227], [2.381, -0.005, -13.164], [6.217, 1.404, -13.147], [2.362, 2.84, -13.139], [4.708, 3.224, -13.152], [3.673, 4.994, -10.83], [3.651, 1.436, -10.826], [6.77, 3.186, -10.749], [7.839, 5.065, -9.974], [1.571, 1.325, -9.934], [4.698, 3.241, -9.499], [4.705, -0.018, -8.152], [1.57, 0.952, -8.054], [3.456, 3.385, -7.782], [0.085, -0.107, -7.318], [3.051, -0.086, -7.286], [5.92, 3.402, -7.656], [7.85, 2.764, -7.31], [0.012, -0.004, -5.404], [7.866, 2.722, -5.386], [6.28, 5.456, -5.386], [4.719, 2.721, -5.338], [4.721, 0.898, -4.847], [6.301, 3.636, -4.816], [1.568, 0.911, -4.828], [3.14, 3.63, -4.821], [4.718, 0.908, -2.846], [6.291, 3.632, -2.846], [1.573, 0.908, -2.846], [3.145, 3.632, -2.846], [0.0, 0.0, -2.178], [7.864, 2.724, -2.178], [6.291, 5.448, -2.178], [4.718, 2.724, -2.178], [0.0, 0.0, -0.286], [7.864, 2.724, -0.286], [6.291, 5.448, -0.286], [4.718, 2.724, -0.286], [4.718, 0.908, 0.286], [6.291, 3.632, 0.286], [1.573, 0.908, 0.286], [3.145, 3.632, 0.286], [4.718, 0.908, 2.252], [6.291, 3.632, 2.252], [1.573, 0.908, 2.252], [3.145, 3.632, 2.252], [0.0, 0.0, 2.919], [7.864, 2.724, 2.919], [6.291, 5.448, 2.919], [4.718, 2.724, 2.919], [0.003, 0.001, 4.801], [7.863, 2.726, 4.801], [6.292, 5.448, 4.804], [4.72, 2.723, 4.801], [4.72, 0.907, 5.396], [6.289, 3.63, 5.398], [1.573, 0.911, 5.396], [3.146, 3.631, 5.392], [3.145, 3.634, 7.33], [6.281, 3.637, 7.343], [4.72, 0.9, 7.342], [1.579, 0.915, 7.342], [6.29, 5.45, 8.027], [4.706, 2.719, 8.033], [7.864, 2.738, 8.033], [3.155, 5.442, 8.034], [4.698, 2.672, 9.891], [7.83, 2.774, 9.89], [3.145, 0.002, 9.892], [0.057, 0.01, 9.892], [1.593, 0.935, 10.542], [4.728, 0.879, 10.54], [6.258, 3.64, 10.542], [3.146, 3.635, 10.709], [8.286, 5.278, 12.574], [5.126, 3.814, 12.568], [2.291, 1.832, 12.573], [4.693, 1.826, 14.643], [0.791, 0.442, 14.644], [7.084, 3.208, 14.644], [6.283, 5.457, 14.67], [3.142, 3.639, 14.71], [8.325, 5.364, 16.81], [5.188, 3.734, 16.812], [2.198, 1.823, 16.811], [3.145, 3.64, 18.967], [6.286, 5.459, 18.969], [0.802, 0.431, 18.971], [7.095, 3.224, 18.973], [4.679, 1.824, 18.973], [8.328, 5.352, 21.115], [5.178, 3.742, 21.116], [2.211, 1.831, 21.117]]}, "structure_relaxed_in_r2scan": {"lattice_angstrom": [[6.291, 0.0, 0.0], [3.145, 5.448, 0.0], [-1.556, 0.478, 36.687]], "species": ["Si", "Si", "Si", "Si", "Si", "Gd", "Gd", "Gd", "N", "N", "N", "Ga", "Ga", "Ga", "N", "N", "Ga", "N", "Al", "Al", "Al", "Al", "N", "N", "N", "N", "Ga", "Ga", "Ga", "Ga", "N", "N", "N", "N", "Al", "Al", "Al", "Al", "N", "N", "N", "N", "Ga", "Ga", "Ga", "Ga", "N", "N", "N", "N", "Al", "Al", "Al", "Al", "N", "N", "N", "N", "Ga", "Ga", "Ga", "Ga", "N", "N", "N", "N", "Al", "Al", "Al", "Al", "N", "N", "N", "N", "Gd", "Gd", "Gd", "Si", "Si", "Si", "Si", "Si", "Gd", "Gd", "Gd", "Si", "Si", "Si", "Si", "Si", "Gd", "Gd", "Gd"], "cartesian_positions_angstrom": [[7.833, 4.984, -13.246], [2.364, -0.027, -13.24], [6.245, 1.318, -13.215], [2.357, 2.759, -13.204], [4.72, 3.166, -13.148], [3.678, 4.913, -10.896], [3.677, 1.36, -10.906], [6.781, 3.131, -10.826], [7.849, 4.991, -9.943], [1.58, 1.256, -9.941], [4.703, 3.156, -9.358], [4.694, 0.073, -8.182], [1.564, 0.925, -8.078], [3.388, 3.39, -7.827], [0.063, -0.113, -7.308], [3.052, -0.095, -7.28], [5.922, 3.404, -7.696], [7.84, 2.729, -7.3], [0.006, -0.001, -5.414], [7.861, 2.72, -5.393], [6.28, 5.457, -5.397], [4.723, 2.735, -5.346], [4.72, 0.911, -4.837], [6.3, 3.641, -4.793], [1.566, 0.909, -4.812], [3.14, 3.633, -4.807], [4.718, 0.908, -2.846], [6.291, 3.632, -2.846], [1.573, 0.908, -2.846], [3.145, 3.632, -2.846], [0.0, 0.0, -2.178], [7.864, 2.724, -2.178], [6.291, 5.448, -2.178], [4.718, 2.724, -2.178], [0.0, 0.0, -0.286], [7.864, 2.724, -0.286], [6.291, 5.448, -0.286], [4.718, 2.724, -0.286], [4.718, 0.908, 0.286], [6.291, 3.632, 0.286], [1.573, 0.908, 0.286], [3.145, 3.632, 0.286], [4.718, 0.908, 2.252], [6.291, 3.632, 2.252], [1.573, 0.908, 2.252], [3.145, 3.632, 2.252], [0.0, 0.0, 2.919], [7.864, 2.724, 2.919], [6.291, 5.448, 2.919], [4.718, 2.724, 2.919], [0.004, 0.002, 4.812], [7.864, 2.725, 4.812], [6.293, 5.448, 4.816], [4.721, 2.722, 4.812], [4.723, 0.907, 5.387], [6.291, 3.63, 5.387], [1.575, 0.911, 5.387], [3.148, 3.632, 5.381], [3.15, 3.632, 7.338], [6.286, 3.634, 7.351], [4.726, 0.899, 7.352], [1.584, 0.916, 7.351], [6.295, 5.448, 7.996], [4.711, 2.718, 8.01], [7.869, 2.738, 8.01], [3.162, 5.441, 8.01], [4.71, 2.676, 9.899], [7.836, 2.762, 9.898], [3.152, 0.0, 9.892], [0.056, 0.01, 9.898], [1.602, 0.93, 10.495], [4.732, 0.876, 10.492], [6.267, 3.643, 10.496], [3.152, 3.632, 10.651], [8.269, 5.241, 12.601], [5.118, 3.85, 12.602], [2.341, 1.818, 12.602], [4.694, 1.825, 14.689], [0.806, 0.422, 14.692], [7.086, 3.202, 14.689], [6.296, 5.449, 14.717], [3.144, 3.632, 14.748], [8.318, 5.336, 16.881], [5.172, 3.76, 16.884], [2.238, 1.82, 16.885], [3.146, 3.64, 19.08], [6.289, 5.452, 19.076], [0.808, 0.424, 19.082], [7.093, 3.213, 19.075], [4.68, 1.82, 19.081], [8.318, 5.316, 21.262], [5.16, 3.768, 21.262], [2.246, 1.832, 21.26]]}}], "notes_on_the_results": {"notes": ["the search could add or remove atoms at the chemical potentials given, as if from a reservoir, and the interface energy includes what that gained; had the two crystals been their only source, with pure elements left over or the alloy's proportions shifted, the same cells would give 1.55 J/m², or less if those elements reacted in turn"]}, "run_times": ["structure search with the learned potential PET-MAD (93 atoms): 400 s on 16 vCPUs (AMD EPYC).", "r²SCAN relaxation in our DFT code (93 atoms): 703 s on 16 vCPUs (AMD EPYC).", "r²SCAN single point in our DFT code (93 atoms): 192 s on 16 vCPUs (AMD EPYC)."]}